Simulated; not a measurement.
{"formula": "Sr2CrO3Br", "space_group": "P4/nmm", "property": "Bader charges", "method": {"name": "r²SCAN+U+rVV10 (U = 1 eV on Cr), with Bader's analysis of the density", "program": "our DFT code", "known_error": "In our tests on over 100 crystals, our DFT code's and VASP's mean charges of an element differed by 0.01 e in the median, and by about 0.3 e at most, in perchlorates, where our DFT code's match a calculation with all the electrons."}, "notes": ["A Bader charge is not an oxidation state: in a salt it's usually smaller, and in an alloy it also counts how the atoms share the space.", "Our own script averages the atoms' charges, and gives any maximum of the density on a bond between two like atoms of a non-metal or metalloid to those atoms.", "The remaining notes are on the crystal's structure and ground state.", "In our tests on oxides, the gap in r²SCAN with a U missed measured ones by 0.5 eV on average, and was about as often too wide as too narrow.", "r²SCAN+U+rVV10 can choose the wrong magnetic order, or give one to a crystal that really has none."], "values": {"mean_charges_e": {"Sr": 1.57, "Cr": 1.78, "O": -1.38, "Br": -0.78}, "mean_basin_volumes_Å3": {"Sr": 16.4, "Cr": 8.2, "O": 13.6, "Br": 33.1}}, "structure": {"origin_choice": 2, "cell": {"a": 3.935, "c": 14.84}, "sites": [["Sr", "2c", 0.25, 0.25, 0.0901], ["Sr", "2c", 0.25, 0.25, 0.3222], ["Cr", "2c", 0.25, 0.25, 0.8001], ["O", "2c", 0.25, 0.25, 0.9267], ["O", "4f", 0.75, 0.25, 0.2157], ["Br", "2c", 0.25, 0.25, 0.5867]], "relaxed_in": "r²SCAN+U+rVV10 (U = 1 eV on Cr)", "starting_structure": "a calculated one, made by putting other elements into a structure from the Materials Project or the Crystallography Open Database and relaxing it with the learned potential PET-OMat"}, "ground_state": {"method": "r²SCAN+U+rVV10", "program": "our DFT code", "energy_above_hull_meV_per_atom": 0, "magnetic_order": "antiferromagnetic"}, "run_times": {"this_property": ["Our DFT code, r²SCAN+U+rVV10 single point with Bader charges (28 atoms, 100 k-points, spin-polarised): 25 s on 16 vCPUs (AMD EPYC)."]}}